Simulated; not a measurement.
{"formula": "Ag2AuZn3", "space_group": "Fmmm", "property": "Bader charges", "method": {"name": "r²SCAN, with Bader's analysis of the density", "program": "our DFT code", "known_error": "In our tests on over 100 crystals, our DFT code's and VASP's mean charges of an element differed by 0.01 e in the median, and by about 0.3 e at most, in perchlorates, where our DFT code's match a calculation with all the electrons."}, "notes": ["Sites are numbered by element in the order of the structure's list, and are given only where an element's atoms differ by 0.05 e or more.", "A Bader charge is not an oxidation state: in a salt it's usually smaller, and in an alloy it also counts how the atoms share the space.", "Our own script averages the atoms' charges, and gives any maximum of the density on a bond between two like atoms of a non-metal or metalloid to those atoms.", "Electrons between the atoms, as in an electride, count as an atom's unless the density has a maximum there.", "The values leave out spin–orbit coupling."], "values": {"mean_charges_e": {"Ag": -0.06, "Au": -0.64, "Zn": 0.25}, "charges_of_unlike_sites_e": {"Ag1": -0.02, "Ag2": -0.1, "Zn1": 0.35, "Zn2": 0.2}, "mean_basin_volumes_Å3": {"Ag": 16.9, "Au": 20.2, "Zn": 13.6}}, "structure": {"cell": {"a": 5.585, "b": 8.845, "c": 15.37}, "sites": [["Ag", "8f", 0.25, 0.25, 0.25], ["Ag", "8g", 0.2449, 0, 0], ["Au", "8i", 0, 0, 0.3351], ["Zn", "8i", 0, 0, 0.1672], ["Zn", "16m", 0, 0.2484, 0.0822]], "relaxed_in": "r²SCAN", "starting_structure": "a calculated one from the Alexandria database"}, "ground_state": {"method": "r²SCAN", "program": "our DFT code", "energy_above_hull_meV_per_atom": 42, "magnetic_order": "none"}, "run_times": {"this_property": ["Our DFT code, r²SCAN single point with Bader charges (12 atoms, 480 k-points): 18 s on 16 vCPUs (AMD EPYC)."]}}